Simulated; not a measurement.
{"formula": "K2Hf3OF12", "space_group": "R-3m", "property": "orbital make-up of the electronic states", "method": {"name": "r²SCAN, with Löwdin's projections of the states", "program": "our DFT code", "known_error": "In our tests on 61 crystals, our DFT code and VASP agreed within 0.05 eV on a centre and 1 point on a share nine times in ten, but another choice of orbitals often changes a share by 10 to 60% of itself, and typically moves a centre by 0.1 eV, or by 0.3 for an early metal's d and 0.7 for a metal's p."}, "notes": ["Our DFT code projects the states on free atoms' orbitals, made orthogonal by Löwdin's method, and our own script averages over energy, so counts and shares are approximate.", "A shell's centre is the mean energy of the middle 80% of its filled states, over all its element's atoms, and its marks are the means around their 10% and 90% points. Its count includes its share of the bonds, so a formally empty shell has one too.", "What a shell has below the lowest energy that is counted, as in the 2s bands of N, O and F, is left out, so its count can be short.", "Energies are from the valence-band top, and states are counted down to −12 eV, or −17 for K 3p. A shell may have gaps between its marks, so its centre is a mean and needn't be a level. Weight in a distant band can pull a mark far out, and the centre too.", "The shares of the highest filled and the lowest empty state are means over any states that are degenerate with them. Those within 0.3 eV can differ, since a flatter band nearby can outweigh that state.", "The rest of the states lies in shells that aren't named, such as most elements' outer s, or in no orbital, as between the atoms. Most metals' empty p shells aren't projected on, so their neighbours' counts and shares take in part of that weight.", "These states are calculated without spin–orbit coupling, which would split Hf 5d.", "The remaining notes are on the crystal's structure and ground state.", "The gap of a halide in r²SCAN is typically 25 to 35% too narrow, by our tests."], "structure": {"cell": {"a": 7.648, "c": 28.713}, "sites": [["K", "3a", 0, 0, 0], ["K", "3b", 0, 0, 0.5], ["K", "6c", 0, 0, 0.1378], ["Hf", "18h", 0.1513, 0.8487, 0.2711], ["O", "6c", 0, 0, 0.2862], ["F", "18f", 0.3493, 0, 0], ["F", "18h", 0.1118, 0.8882, 0.5921], ["F", "18h", 0.1445, 0.8555, 0.2023], ["F", "18h", 0.1619, 0.8381, 0.9233]], "relaxed_in": "r²SCAN", "starting_structure": "a measured one from the Crystallography Open Database"}, "values": {"filled_shells": {"K 3p": {"electrons_per_atom": 6.0, "centre_eV": -9.38, "lower_mark_eV": -9.5, "upper_mark_eV": -9.2}, "Hf 5d": {"electrons_per_atom": 1.4, "centre_eV": -3.19, "lower_mark_eV": -4.2, "upper_mark_eV": -1.2}, "O 2p": {"electrons_per_atom": 4.9, "centre_eV": -0.99, "lower_mark_eV": -3.6, "upper_mark_eV": 0.0}, "F 2p": {"electrons_per_atom": 5.6, "centre_eV": -2.09, "lower_mark_eV": -3.9, "upper_mark_eV": -0.7}}, "shares_within_0.3_eV_of_the_valence_band_top_percent": {"O 2p": 67, "F 2p": 27, "Hf 5d": 5, "the rest": 2}, "shares_within_0.3_eV_of_the_conduction_band_bottom_percent": {"Hf 5d": 86, "F 2p": 10, "the rest": 4}, "shares_of_the_highest_filled_state_percent": {"O 2p": 66, "F 2p": 28, "Hf 5d": 4, "the rest": 2}, "shares_of_the_lowest_empty_state_percent": {"Hf 5d": 91, "F 2p": 7, "the rest": 3}}, "ground_state": {"method": "r²SCAN", "program": "our DFT code", "energy_above_hull_meV_per_atom": 0, "magnetic_order": "none"}, "notes_on_the_results": {"notes": ["The highest energy at which K 3p holds most of the states is −9.21 eV, and the next band begins 4.40 eV above that."]}, "run_times": {"this_property": ["Our DFT code, r²SCAN single point with density of states (36 atoms, 4×4×4 k-mesh, 9×9×9 k-mesh for the density of states): 69 s on 16 vCPUs (AMD EPYC)."]}}